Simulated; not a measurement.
{"formula": "NaCeP2Se6", "space_group": "P2_1/c", "property": "electric field gradients and quadrupole couplings", "method": {"name": "r²SCAN+rVV10", "program": "dft", "known_error": "In our tests on 74 crystals, none a known magnet or with a U, 83 quadrupole couplings lay typically 10% from the measured ones, but small ones can be far off, and in four salts with nearly degenerate d orbitals Fe's Mössbauer splittings were mostly 1.6 to 3 times too large."}, "notes": ["The gradients are for atoms at rest. Vzz is the tensor's principal value of largest size. A coupling is the size of eQVzz/h, for the isotope's tabulated quadrupole moment Q (Stone, IAEA, INDC(NDS)-0833, 2021). A site's number counts its element's sites in the structure's order.", "Spin–orbit coupling is left out, which can move the gradients at and beside Ce. In our tests it moved some heavy elements' by next to nothing, and Bi's in Bi₂Se₃ by over half.", "The gradients are those of the magnetic state, whose order, uneven filling of the orbitals or slight distortion can give a site a gradient or an asymmetry that the structure's symmetry forbids. Where it makes a site's atoms differ, the largest is given. An NQR line leaves out the hyperfine field of that order, which would split it.", "The remaining notes are on the crystal's structure and ground state.", "r²SCAN leaves the 4f electron of trivalent Ce at the Fermi level, which can make an insulator a metal. A partly filled 4f shell has several states in r²SCAN, and a calculation can end in one that is up to 0.1 eV per atom above the lowest.", "r²SCAN+rVV10 can choose the wrong magnetic order, or give one to a crystal that really has none."], "caution": "The crystal's structure or ground state is in some doubt; see the notes after the results.", "values": {"sites": {"Na": {"Vzz_1e21_V_per_m2": 0.42, "asymmetry": 0.7, "Vzz_axis": "at 55° to its shortest bond (to Se)", "isotope": "23Na", "quadrupole_coupling_size_MHz": 1.05, "highest_NQR_line_MHz": 0.567}, "Ce": {"Vzz_1e21_V_per_m2": null}, "P1": {"Vzz_1e21_V_per_m2": -0.99, "asymmetry": 0.7}, "P2": {"Vzz_1e21_V_per_m2": -1.19, "asymmetry": 0.22}, "Se1": {"Vzz_1e21_V_per_m2": 44.3, "asymmetry": 0.22}, "Se2": {"Vzz_1e21_V_per_m2": 46.1, "asymmetry": 0.16}, "Se3": {"Vzz_1e21_V_per_m2": 46.1, "asymmetry": 0.17}, "Se4": {"Vzz_1e21_V_per_m2": 41.6, "asymmetry": 0.21}, "Se5": {"Vzz_1e21_V_per_m2": 43.7, "asymmetry": 0.25}, "Se6": {"Vzz_1e21_V_per_m2": 43.9, "asymmetry": 0.25}}}, "structure": {"cell": {"a": 12.112, "b": 7.681, "c": 11.686, "beta": 111.77}, "sites": [["Na", "4e", 0.1426, 0.1097, 0.3767], ["Ce", "4e", 0.3422, 0.6075, 0.5877], ["P", "4e", 0.1918, 0.6125, 0.2465], ["P", "4e", 0.3187, 0.0996, 0.7479], ["Se", "4e", 0.0833, 0.5015, 0.3392], ["Se", "4e", 0.1123, 0.7, 0.0557], ["Se", "4e", 0.2042, 0.2065, 0.1257], ["Se", "4e", 0.3079, 0.6785, 0.8525], ["Se", "4e", 0.4054, 0.1957, 0.9374], ["Se", "4e", 0.4488, 0.5261, 0.183]], "relaxed_in": "r²SCAN+rVV10", "starting_structure": "a measured one from the Crystallography Open Database"}, "ground_state": {"method": "r²SCAN+rVV10", "program": "dft", "energy_above_hull_meV_per_atom": 0, "magnetic_order": "ferromagnetic", "kind_of_order_is_decided_in_this_method": false}, "notes_on_the_results": {"notes": ["In 10²¹ V/m², Vzz comes out as +3.95 (asymmetry 0.68) at Ce. That isn't given as a value, since the f shell may be partly filled, and this calculation can't be relied on for which of its orbitals are filled.", "The remaining notes are on the crystal's structure and ground state.", "The magnetic order is undecided, since the lowest states are too close to rank with confidence.", "Beside the open 4f shell of trivalent Ce, the gap in r²SCAN+rVV10 usually opens at the 4f levels, and one of this size was typically a third of HSE06's in our tests."]}, "run_times": {"this_property": ["r²SCAN+rVV10 single point with electric field gradients (40 atoms, 48 k-points, spin-polarised): 12 min on 32 vCPUs (Intel Xeon)."]}}